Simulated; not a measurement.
{"formula": "Cs3HgCd2F9", "space_group": "P-3m1", "property": "relaxed structure and formation energy", "method": {"name": "r²SCAN", "program": "dft", "known_error": "On oxides and halides in our tests, it missed measured formation enthalpies by 0.07 eV per atom and volumes by 1% on average. Its competing phases and elements may have used any of our builds. Put on one zero, their energies agreed within 0.13 meV per atom in nine of ten, but about one magnetic run in fifty ended in another state."}, "notes": ["A learned potential took the relaxation's first steps, and DFT finished it. No distortion of lower symmetry was looked for, except any that an order of spins or orbitals brings, so the crystal may be unstable against one.", "The values with spin–orbit coupling rest on a further run, with no atom moved. All the others leave it out.", "The hull is built from a list of measured and predicted phases of these elements, in the same method. Most of those were relaxed by a learned potential and then loosely by DFT, which in a few left the potential's cell as it was.", "A label such as Cs1 counts that element's sites, in the structure's order.", "The formation energy is relative to bcc Cs, solid Hg, hcp Cd and F₂ molecules.", "Our list of phases has no other structure of this formula, so none was compared.", "The gap of a halide in r²SCAN is typically 25 to 35% too narrow, by our tests."], "values": {"formation_energy_eV_per_atom": -2.554, "energy_above_hull_meV_per_atom": 0, "cohesive_energy_eV_per_atom": 3.39, "band_gap_eV": 2.82, "gap_is_direct": false, "least_direct_gap_eV": 3.15, "density_g_per_cm3": 6.0, "volume_Å3_per_atom": 18.37, "magnetic_order": "none", "formation_energy_with_spin_orbit_eV_per_atom": -2.548, "band_gap_with_spin_orbit_eV": 2.76, "least_direct_gap_with_spin_orbit_eV": 3.08, "dimensions_of_bonding": 3, "is_polar": false, "nearest_neighbours_Å": {"Cd–F": 2.23, "Hg–F": 2.31, "Cs–F": 3.18}, "neighbours": {"Cs1": "12 F (6 at 3.18 and 6 at 3.19 Å) [CsF₁₂ cuboctahedron]", "Cs2": "12 F (9 at 3.19 and 3 at 3.21 Å) [CsF₁₂ cuboctahedron]", "Hg": "6 F at 2.31 Å [HgF₆ octahedron]", "Cd": "6 F at 2.23 Å [CdF₆ octahedron]", "F1": "2 Cd at 2.23 Å (180° apart) and 4 Cs (2 at 3.19 and 2 at 3.21 Å)", "F2": "1 Cd at 2.23 Å, 1 Hg at 2.31 Å (Cd–F–Hg 180°) and 4 Cs (1 at 3.18 and 3 at 3.19 Å)"}, "shortest_distances_of_other_pairs_Å": {"Cs–Cd": 3.89, "Cs–Hg": 3.9}, "lowest_mixture_of_other_formulas": [{"formula": "CsCdF3", "space_group": "Pm-3m", "share_of_atoms": 0.667, "formation_energy_eV_per_atom": -2.729, "structure_is_from": "the Materials Project"}, {"formula": "CsHgF3", "space_group": "Pm-3m", "share_of_atoms": 0.333, "formation_energy_eV_per_atom": -2.203, "structure_is_from": "the Materials Project"}], "energy_above_that_mixture_meV_per_atom": 0}, "structure": {"cell": {"a": 6.38, "c": 7.819}, "sites": [["Cs", "1a", 0, 0, 0], ["Cs", "2d", "1/3", "2/3", 0.3355], ["Hg", "1b", 0, 0, 0.5], ["Cd", "2d", "1/3", "2/3", 0.8386], ["F", "3e", 0.5, 0, 0], ["F", "6i", 0.1698, 0.8302, 0.6714]], "relaxed_in": "r²SCAN", "before_relaxation": {"source": "a calculated one from the Alexandria database", "space_group": "P-3m1", "cell": {"a": 6.494, "c": 7.963}, "sites": [["Cs", "1a", 0, 0, 0], ["Cs", "2d", "1/3", "2/3", 0.3356], ["Hg", "1b", 0, 0, 0.5], ["Cd", "2d", "1/3", "2/3", 0.8385], ["F", "3e", 0.5, 0, 0], ["F", "6i", 0.1696, 0.8304, 0.6715]]}}, "notes_on_the_results": {"notes": ["Through its 6 F, Hg shares corners with 6 Cd. Through its 6 F, Cd shares corners with 3 Hg and 3 Cd (Cd–F–Cd 180°). That count leaves out Cs.", "No moments survive from a start with parallel spins.", "The band gap is indirect, from A to Γ. The least direct gap lies at a point near k = (0.05, 0, 0.12). Here k is in the reciprocal axes of the conventional cell."]}, "run_times": {"relaxation_and_ground_state": ["The learned potential PET-MAD, first guess at the structure, which DFT may not use (15 atoms): 12 s on 4 vCPUs (AMD EPYC).", "r²SCAN single point, 3 runs (15 atoms): from 8 s (36 k-points, spin-polarised) to 9 s (144 k-points) on 4 vCPUs (AMD EPYC), summing to 25 s.", "r²SCAN relaxation (15 atoms, 36 k-points, 5 steps): 12 s on 4 vCPUs (AMD EPYC).", "r²SCAN single point with band energies, 2 runs (15 atoms, 36 k-points): 6 s (bands at 55 k-points) and 7 s (bands at 64 k-points) on 16 vCPUs (AMD EPYC).", "r²SCAN single point with band energies (15 atoms, 36 k-points, bands at 18 k-points): 12 s on 4 vCPUs (AMD EPYC).", "r²SCAN+SOC single point with band energies (15 atoms, 18 k-points, bands at 10 k-points): 9 s on 16 vCPUs (AMD EPYC).", "Together these used 9.9 vCPU-minutes."]}}